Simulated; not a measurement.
{"fragment": "Al(acac)", "formula": "AlC5H7O2", "abbreviations": {"acac": "acetylacetonate, C5H7O2"}, "face": "Mo(110)", "about": "Part of a network of reactions for the thermal atomic layer deposition of Mo on itself. The slab was cut from the crystal at rev-vdW-DF2's lattice (a = 3.149 Å), and is 6.7 Å thick, with its lowest 50% of atoms held. In rev-vdW-DF2's tests of this slab with Cl, CO and an adatom, a finer k-mesh than the energies' moved an energy of adsorption by up to 0.03 eV (1.5%), a wider cell (where the site was the same) by 0.02 eV (0.8%), and more held layers by 0.02 eV (0.9%), where the percentages are of those energies' mean size. ", "method": "Plane-wave PAW DFT. rev-vdW-DF2 made the structures and vibrations, from starts that learned potentials proposed, and r²SCAN+rVV10, optB88-vdW and RPBE are single points on those structures. optB88-vdW is close kin to rev-vdW-DF2, so their agreement shows little, and RPBE has no dispersion, so it binds large fragments too weakly. A star marks what is adsorbed. Each fragment is alone in its cell on a clean face, where a film that grows is crowded and rough. Energies are electronic, with no zero-point energy unless they say so. The slab is Mo64, with its lowest 32 atoms held, in a cell of 1.12 nm² by 25 Å, with a dipole correction. Its k-mesh is 2×2 shifted for structures and 3×3 for energies, which are extrapolated from a Gaussian smearing of 0.2 eV. Each energy had a search for lower electronic states. rev-vdW-DF2's also tested for a magnet, and the other methods have spin only where it found one. Free molecules and solids were relaxed in rev-vdW-DF2 too, in cells and meshes of their own, and each method has one cutoff for them and the slab. Atoms count as bonded within 1.22 times the sum of their covalent radii plus 0.1 Å, and hollows of different stacking aren't told apart. Wavenumbers are with the slab held still, so by the reduced mass the stretch of a bond to one of its atoms is too low, by up to about half where that atom is much the lighter.", "search": "The learned potential PET-MAD relaxed 112 starts, which were made by docking it at random sites. It then tried 96 changes to the lowest. Another learned potential relaxed 144 more starts. DFT relaxed 5 of the proposed structures.", "known_errors": ["Against 9 binding energies of H, O and small molecules on Ru, Rh and Ir, derived from measurements, the mean absolute error was 0.33 eV (29% of the mean size) in rev-vdW-DF2, 0.49 (43%) in r²SCAN+rVV10, 0.33 (29%) in optB88-vdW and 0.29 (25%) in RPBE. In rev-vdW-DF2, all of them were too strong. RPBE's error is mostly that of NH₃ and two alkanes, which it binds too weakly or not at all. In rev-vdW-DF2, 7 differences between them of over 0.2 eV (0.61 on average) were 25% off, and 100% had the right sign. So rev-vdW-DF2 missed our pass mark (0.2 eV and 25%, with differences under 50% off and 85% right in sign). Trends between faces are barely tested. No measured case had a halogen, a precursor or a large ligand, or was on Mo or a compound.", "In all 26 whole reactions that were checked against tabulated enthalpies (of metal halides, carbonyls and RuO₄), all four methods put the way from the gaseous precursor to the film too far uphill, by a mean 1.6 to 1.9 eV a molecule (47% to 57% of the mean size). Their spread doesn't show this error, and how it's shared among the steps is unknown.", "A random 75 early fragments were searched again, about three times as hard and from another seed. In rev-vdW-DF2 that found a state over 0.1 eV lower (3% of a mean formation energy) in 6 of them, by at most 0.8 eV. The larger ones among them had had about 50 to 65 starts on PET-MAD, where later ones have 112."], "first_starts_that_became_something_else_on_PET-MAD": {"Al(CH3C(O)CC(CH3)O)* + H*": 11, "AlH(CH3C(O)CC(CH3)O)*": 1, "Al(CH3C(O)CHC(CH2)O)* + H*": 1, "AlO(CH3CCC(CH3)O)* + H*": 1}, "formation_energy_eV": {"reaction": "Al(solid) + 5 CH4(g) + 2 H2O(g) → Al(acac)* + 8.5 H2(g)", "rev-vdW-DF2": 1.48, "r²SCAN+rVV10": 1.88, "optB88-vdW": 1.36, "RPBE": 4.44, "range": "3.08 eV, 134% of their mean size (0.52 eV without RPBE)", "signs": "agree"}, "in_rev-vdW-DF2": {"bonded": "Al to 3 Mo; C to 1 Mo (×2); H to 1 Mo; C to 3 Mo; O to 1 Mo (×2); C to 2 Mo", "bonds_to_the_slab_Å": {"Al1–Mo(s)": [2.64, 2.77, 2.79], "C2–Mo(s)": [2.57], "H5–Mo(s)": [2.04], "C6–Mo(s)": [2.46, 2.67, 2.67], "O7–Mo(s)": [2.18], "C8–Mo(s)": [2.26], "C10–Mo(s)": [2.47, 2.67], "O15–Mo(s)": [2.16]}, "own_bonds_Å": {"C2–H5": 1.16, "C2–C6": 1.51, "Al1–O7": 1.86, "C6–O7": 1.41, "C6–C8": 1.46, "C8–C10": 1.43, "C10–C11": 1.5, "Al1–O15": 1.87, "C10–O15": 1.41}, "bader_charge_e": -0.88, "bader_charges_e": {"Al1": 1.23, "C2": -0.04, "C6": 0.25, "O7": -1.27, "C8": -0.17, "C10": 0.3, "C11": -0.01, "O15": -1.28}, "work_function_eV": {"clean": 4.84, "with_it": 3.88}, "d_band_centre_of_the_bonded_atoms_when_clean_eV": -0.21, "largest_move_of_a_slab_atom_Å": 0.12, "wavenumbers_cm-1": "91 123 131 181 195 226 239 252 267 279 299 325 343 367 379 441 474 552 558 633 682 804 814 918 963 997 1033 1043 1138 1174 1229 1297 1328 1364 1377 1407 1478 1522 2268 2542 2928 2961 3033 3035 3064", "poses_and_their_eV_above_it_on_the_structures_mesh": [["Al to 3 Mo; C to 1 Mo (×2); H to 1 Mo; C to 3 Mo; O to 1 Mo (×2); C to 2 Mo", 0.0], ["Al to 3 Mo; C to 2 Mo; O to 1 Mo (×2); C to 1 Mo (×2); C to 3 Mo; H to 1 Mo", 0.0], ["Al to 3 Mo; C to 2 Mo (×2); O to 1 Mo (×2); C to 1 Mo", 0.29], ["Al to 4 Mo; C to 1 Mo (×2); O to 1 Mo (×2); C to 3 Mo", 0.68]], "structure_Å": "Al1 0.00 0.00 2.17; C2 2.30 -3.50 2.65; H3 2.89 -2.83 3.29; H4 1.99 -4.40 3.20; H5 3.11 -3.90 1.92; C6 1.13 -2.75 2.07; O7 1.28 -1.35 2.20; C8 -0.18 -3.32 2.34; H9 -0.22 -4.27 2.88; C10 -1.41 -2.61 2.16; C11 -2.66 -3.20 2.75; H12 -3.59 -3.07 2.11; H13 -2.54 -4.26 3.00; H14 -2.94 -2.64 3.66; O15 -1.43 -1.21 2.18; Mo(s) -1.45 -1.03 0.02; Mo(s) 1.43 -1.05 0.04; Mo(s) 0.45 1.52 0.07; Mo(s) 2.29 -3.62 0.08; Mo(s) -0.46 -3.63 0.12"}, "run_times": ["a search for a fragment's poses with the learned potential PET-MAD (79 atoms): 722 s on 16 vCPUs (Intel Xeon).", "relaxations with a learned potential, and not DFT (79 atoms): 40 s on one shared H100.", "rev-vdW-DF2 relaxation of a slab, 6 runs (64 to 79 atoms): 29 to 709 s each on 16 vCPUs (AMD EPYC, Intel Xeon).", "rev-vdW-DF2 single point on a slab, with a search for lower electronic states, 3 runs (64 to 79 atoms): 20 to 379 s each on 16 vCPUs (AMD EPYC).", "r²SCAN+rVV10 single point on a slab, with a search for lower electronic states, 2 runs (64 to 79 atoms): 166 to 206 s each on 16 vCPUs (AMD EPYC).", "optB88-vdW single point on a slab, with a search for lower electronic states, 2 runs (64 to 79 atoms): 41 to 158 s each on 16 vCPUs (AMD EPYC, Intel Xeon).", "RPBE single point on a slab, with a search for lower electronic states, 2 runs (64 to 79 atoms): 45 to 55 s each on 16 vCPUs (AMD EPYC).", "rev-vdW-DF2 force constants of an adsorbate by finite differences in the DFT code, 3 runs (79 atoms): 733 to 1,660 s each on 16 vCPUs (Intel Xeon)."]}